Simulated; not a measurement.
{"formula": "Fe4Ni5Rh2", "space_group": "P-1", "property": "magnetic ground state among collinear orders", "method": {"name": "r²SCAN", "program": "dft", "known_error": "On metals of V to Ni other than oxides and halides in our tests, it told rightly whether a magnet has a net moment or is an antiferromagnet in 82 of 96, made strong magnets' net moments 14% too large on average, and gave moments to 13 of 22 that have no magnetic order. Its competing phases and elements may have used any of our builds. Put on one zero, their energies agreed within 0.13 meV per atom in nine of ten, but about one magnetic run in fifty ended in another state."}, "notes": ["The moments are spins alone, and a site's is that within a sphere whose radius is about 0.4 of its atom's shortest bond.", "A label such as Fe1 counts that element's sites, in the structure's order.", "Moments that are too large can reverse the polarisation's sign, as they do in iron.", "r²SCAN puts the magnetic metals Cr, Fe and Co too low in energy beside many of their compounds, so one that has been made can seem unstable, most of all where that element is among its competing phases.", "In our tests r²SCAN made most magnetic metals' net moments too large, a few by over half. A weak moment can be several times too large, and even a large one may not be real."], "caution": "Some of these results are doubtful; see the notes after them.", "values": {"magnetic_order": "ferromagnetic", "kind_of_order_is_decided_in_this_method": true, "net_moment_μB_per_formula_unit": 17.06, "magnetisation_T": 1.53, "site_moments_μB": {"Fe1": 3.09, "Fe2": 3.12, "Ni1": 0.87, "Ni2": 0.8, "Ni3": 0.81, "Rh": 0.71}, "spin_polarisation_at_fermi_level_percent": -57, "list_of_orders": [{"order": "parallel spins", "energy_meV_per_magnetic_atom": 0}, {"order": "spins opposed in none of the Fe1–Fe1 pairs at 2.49 Å, all of the Fe2–Fe2 pairs at 2.60 Å, all at 2.62 Å and none of the Fe1–Fe1 pairs at 3.50 Å", "energy_meV_per_magnetic_atom": 51}, {"order": "spins opposed in none of the Fe1–Fe1 pairs at 2.49 Å, none of the Fe2–Fe2 pairs at 2.60 Å, all at 2.62 Å and none of the Fe1–Fe1 pairs at 3.50 Å", "energy_meV_per_magnetic_atom": 55}, {"order": "spins opposed in all of the Fe1–Fe1 pairs at 2.49 Å, none of the Fe2–Fe2 pairs at 2.60 Å, none at 2.62 Å and all of the Fe1–Fe1 pairs at 3.50 Å", "energy_meV_per_magnetic_atom": 83}]}, "structure": {"cell": {"a": 4.397, "b": 4.434, "c": 6.781, "alpha": 84.44, "beta": 89.84, "gamma": 80.76}, "sites": [["Fe", "2i", 0.1871, 0.9079, 0.3726], ["Fe", "2i", 0.4475, 0.271, 0.9031], ["Ni", "1a", 0, 0, 0], ["Ni", "2i", 0.28, 0.3605, 0.5465], ["Ni", "2i", 0.3608, 0.8256, 0.7267], ["Rh", "2i", 0.0973, 0.4507, 0.187]], "relaxed_in": "r²SCAN", "starting_structure": "a calculated one from the Alexandria database"}, "ground_state": {"method": "r²SCAN", "program": "dft", "energy_above_hull_meV_per_atom": 94}, "notes_on_the_results": {"notes": ["By their coarse meshes of k-points, the list's energies can be several meV off.", "The polarisation is averaged over about 0.1 eV, and is negative since it favours the minority spin.", "This is the lowest state found from 34 collinear starts. The list's distances and energies, per Fe or Ni atom, are from rougher runs with fewer k-points, on the structure relaxed from parallel spins. With the two compared states relaxed and with the full k-points, the best other state lies 49 meV per Fe or Ni atom higher. The list leaves out further states, from +90 up.", "The ground state leaves out spin–orbit coupling, which is strong on Rh, and can change or remove the moments, and with them the order and any gap."]}}